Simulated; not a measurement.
{"formula": "Sr2InTaO6", "space_group": "P2_1/c", "property": "Seebeck coefficient against doping and temperature", "of": {"carriers": "holes"}, "method": {"name": "Boltzmann equation at a constant relaxation time, on r²SCAN's bands with spin–orbit coupling", "program": "The DFT code and BoltzTraP2 26.3.1", "known_error": "In our only tests with gaps over 1 eV in r²SCAN, on three oxides and TiCoSb, whose gaps reach 2.2 eV, it fell short of all 14 measured coefficients, typically by a third. Our checks add no k-points between the lines that a note describes, so a value can occasionally be off by several times what they show, above all where many bands cross near an edge, as in a supercell."}, "notes": ["Each mass is that of one parabolic band with as many holes and the same conductivity or Seebeck coefficient.", "The values without an axis are for grains of all orientations side by side. In so low a symmetry the axes are the conductivity's principal ones, which are found anew at each doping and temperature.", "While one sign of carrier conducts, the coefficient depends on how the relaxation time changes with energy, and not on its length. The second set of values has scattering in proportion to the density of states, which in doped crystals missed measurements by more, nearly always falling short, and sometimes had the wrong sign.", "Doping only moves the Fermi level in the static crystal's bands, which is crude at 10²¹ per cm³. Phonon drag and polarons are left out, and whether the crystal can be so doped or so heated isn't calculated.", "The remaining notes are on the crystal's structure and ground state.", "In a wide-gap oxide of Ti, V, Nb, Ta, Mo or W, the gap in r²SCAN is typically 0 to 15% below the measured edge of absorption, by our tests."], "caution": "Some of these results are doubtful; see the notes after them.", "structure": {"cell": {"a": 5.735, "b": 5.766, "c": 9.933, "beta": 125.19}, "sites": [["Sr", "4e", 0.2555, 0.0292, 0.7496], ["In", "2a", 0, 0, 0], ["Ta", "2d", 0.5, 0, 0.5], ["O", "4e", 0.1913, 0.0158, 0.2606], ["O", "4e", 0.2623, 0.7064, 0.0352], ["O", "4e", 0.3327, 0.2264, 0.0375]], "relaxed_in": "r²SCAN", "starting_structure": "a measured one from the Crystallography Open Database"}, "values": {"net_doping_per_cm3": [1e+18, 1e+19, 1e+20, 1e+21], "seebeck_coefficient_microvolt_per_K": {"300 K": [757, 559, 362, 174], "600 K": [836, 638, 440, 244], "900 K": [885, 687, 489, 292]}, "seebeck_coefficient_with_scattering_by_density_of_states_microvolt_per_K": {"300 K": [685, 487, 290, 110], "600 K": [784, 585, 388, 195], "900 K": [845, 646, 448, 254]}, "seebeck_coefficient_by_axis_microvolt_per_K": {"best conducting": {"300 K": [753, 555, 358, 170], "600 K": [832, 634, 437, 247], "900 K": [886, 688, 490, 293]}, "second": {"300 K": [763, 565, 368, 179], "600 K": [837, 638, 439, 237], "900 K": [877, 679, 481, 300]}, "third": {"300 K": [757, 558, 362, 174], "600 K": [840, 642, 444, 248], "900 K": [892, 694, 496, 284]}}, "conductivity_over_relaxation_time_1e18_per_ohm_m_s": {"300 K": [0.0089, 0.089, 0.87, 7.8], "600 K": [0.0052, 0.052, 0.52, 4.8], "900 K": [0.0037, 0.037, 0.37, 3.6]}, "conductivity_over_relaxation_time_by_axis_1e18_per_ohm_m_s": {"best conducting": {"300 K": [0.0095, 0.094, 0.93, 8.2], "600 K": [0.0053, 0.053, 0.53, 4.9], "900 K": [0.0039, 0.039, 0.38, 3.7]}, "second": {"300 K": [0.0087, 0.087, 0.86, 7.8], "600 K": [0.0053, 0.053, 0.53, 4.9], "900 K": [0.0037, 0.037, 0.37, 3.5]}, "third": {"300 K": [0.0084, 0.084, 0.83, 7.4], "600 K": [0.005, 0.05, 0.5, 4.6], "900 K": [0.0037, 0.037, 0.37, 3.5]}}, "fermi_level_below_the_valence_band_top_eV": {"300 K": [-0.16, -0.11, -0.04, 0.02], "600 K": [-0.4, -0.28, -0.16, -0.04], "900 K": [-0.65, -0.47, -0.3, -0.11]}, "conductivity_mass_in_electron_masses": {"300 K": [3.2, 3.2, 3.2, 3.6], "600 K": [5.4, 5.4, 5.4, 5.8], "900 K": [7.5, 7.5, 7.6, 7.9]}, "seebeck_mass_in_electron_masses": {"300 K": [7.7, 7.7, 7.7, 7.6], "600 K": [7.1, 7.1, 7.1, 7.0], "900 K": [6.9, 6.9, 6.9, 6.9]}, "highest_power_factor_over_relaxation_time_1e10_W_per_m_K2_s": {"300 K": 24, "600 K": 29, "900 K": 30}, "doping_at_that_power_factor_per_cm3": {"300 K": 1e+21, "600 K": 1e+21, "900 K": 1e+21}, "seebeck_coefficient_at_that_power_factor_microvolt_per_K": {"300 K": 174, "600 K": 244, "900 K": 292}, "gap_of_these_bands_eV": 4.76}, "ground_state": {"method": "r²SCAN", "program": "dft", "energy_above_hull_meV_per_atom": 0, "magnetic_order": "none"}, "notes_on_the_results": {"notes": ["The bands have a gap of 4.76 eV, against a gap of 4.79 eV without spin–orbit coupling.", "Within 0.3 eV of their top, the valence bands have maxima at a point near k = (0.29, 0.26, −0.25) (4 valleys), at the zone-boundary point k = (0.5, 0, 0) (one valley, 0.01 eV lower), at the zone-boundary point k = (0, 0, 0.5) (one valley, shared by 2 bands, 0.02 eV lower), at the zone-boundary point k = (0.5, 0, 0) (one valley, 0.04 eV lower) and further off at other points. Here k is in the reciprocal axes of the conventional cell. Valleys with a barrier of under 15 meV between them count as one. Where two bands cross, the interpolation can make the crossing look like a valley.", "The sums count the calculated bands' states within 1.2 eV of the band edges, with BoltzTraP2's limit on the Fermi function's argument (fd._FD_XMAX) set to 60. For the second set, our script finds the mean squared velocity at each energy in bins of 0.005 meV, on up to eight randomly shifted k-meshes.", "BoltzTraP2 interpolated the bands from 703 k-points that symmetry leaves distinct, and misses further points near the edges by about 1 meV. The crystal's lattice planes lie up to 8.1 Å apart, so each k-point near a band edge was put on a line of 12 across the zone, at right angles to those planes. As a check, the sums were repeated with lines of half as many, and with a Fourier series that is smoother from one line to the next, each time with other random shifts. That changes the given tables of Seebeck coefficients and conductivities by 4% or less, with a coefficient's size taken as at least 86 μV/K and at most 500.", "The highest power factor is sought among the dopings of 10¹⁷ to 10²¹ per cm³ that give the coefficient the carriers' own sign, and leave the Fermi level within 0.5 eV of the gap. At 300, 600 and 900 K it is still rising at one of those limits."]}, "run_times": {"this_property": ["r²SCAN+SOC single point with band energies, 3 runs (20 atoms, 36 k-points): from 14 s (bands at 5 k-points) to 95 s (bands at 227 k-points) on 16 vCPUs (AMD EPYC), summing to 2.3 min.", "r²SCAN+SOC single point with band energies, 3 runs (20 atoms, 36 k-points): from 65 s to 3.2 min (both of those: bands at 156 k-points) on 16 vCPUs (Intel Xeon), summing to 5.8 min.", "BoltzTraP2, band interpolation and Boltzmann transport, 3 runs (20 atoms, 23 bands): from 34 s (367 irreducible k-points) to 41 s (703 irreducible k-points) on 4 vCPUs (AMD EPYC), summing to 1.9 min.", "BoltzTraP2, band interpolation and search for valleys (20 atoms, 23 bands, 240 irreducible k-points): 3 s on 4 vCPUs (AMD EPYC).", "Together these used 2.3 vCPU-hours."]}}